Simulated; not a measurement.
{"formula": "Mn(AsF6)2", "space_group": "I-42d", "property": "magnetic ordering temperature, exchange couplings and magnons", "method": {"name": "r²SCAN+U (U = 1.7 eV on Mn) fit to collinear orders' energies, with a classical Monte Carlo", "program": "The DFT code and UppASD 6.0.2", "known_error": "On oxides and fluorides with a U it was mostly too low, and came within a quarter of the measured ordering temperature for 7 of 9 in our first test but only 1 of 11 in a second, where it gave 0.1 to 2 times the measured one, and it was far too high for a ferromagnetic iodide."}, "notes": ["These values belong to the calculated collinear order, which may well not be the real one, and another order would have others.", "The couplings are from the energies of collinear orders, with the relaxed crystal held. 11 runs were made, in cells of up to 60 atoms. The k-meshes have 15 to 27 points.", "The magnons are from linear spin-wave theory without anisotropy.", "The Curie–Weiss temperature is much rougher than an ordering temperature, and can have the wrong sign where couplings compete.", "A coupling's neighbours are the number of such pairs that an atom of its first site has, on average.", "With the same couplings, quantum spins S would have mean-field and Curie–Weiss temperatures (S + 1)/S times as large as these classical ones.", "With a U the couplings and magnons may still be too strong. Classical spins order too low, which can hide that in the temperature.", "The remaining notes are on the crystal's structure and ground state.", "In our tests on five chlorides and bromides, the gap in r²SCAN with a U was up to 1.5 eV too narrow. We have tested no fluoride, whose gap may be several eV too narrow.", "r²SCAN+U can choose the wrong magnetic order, or give one to a crystal that really has none."], "caution": "The crystal's structure or ground state is in some doubt; see the notes after the results.", "values": {"neel_temperature_K": 0.42, "mean_field_temperature_K": 0.58, "curie_weiss_temperature_K": -0.22, "model_keeps_the_order": true, "magnon_bandwidth_meV": 0.079, "fastest_magnon_speed_km_per_s": 0.028, "mean_spins_with_what_they_induce_μB": {"Mn": 5.0}, "chief_couplings": [{"pair": "Mn–Mn", "distance_Å": 5.36, "neighbours": 4, "spins": "opposed", "J_meV": -0.03}, {"pair": "Mn–Mn", "distance_Å": 7.5, "neighbours": 4, "spins": "parallel", "J_meV": 0.01}, {"pair": "Mn–Mn", "distance_Å": 9.21, "neighbours": 8, "spins": "opposed", "J_meV": 0.0}, {"pair": "Mn–Mn", "distance_Å": 9.31, "neighbours": 8, "spins": "parallel", "J_meV": 0.0}]}, "structure": {"cell": {"a": 7.496, "c": 15.316}, "sites": [["Mn", "4a", 0, 0, 0], ["As", "8c", 0, 0, 0.2185], ["F", "16e", 0.0405, 0.1514, 0.8672], ["F", "16e", 0.0445, 0.1605, 0.7068], ["F", "16e", 0.0634, 0.2287, 0.2158]], "relaxed_in": "r²SCAN+U (U = 1.7 eV on Mn)", "starting_structure": "a measured one from the Crystallography Open Database"}, "ground_state": {"method": "r²SCAN+U", "program": "dft", "energy_above_hull_meV_per_atom": 0, "magnetic_order": "antiferromagnetic", "kind_of_order_is_decided_in_this_method": false}, "notes_on_the_results": {"notes": ["They are fitted to E = −Σ J e·e over pairs of unit vectors, so a positive J favours parallel spins. There are 4 couplings, out to 9.3 Å, which take in those of longer bonds. The fit misses the energies by 0.00 meV per spin, where those energies span 0.10 meV per spin.", "All of one atom's couplings add up to: Mn +0.15 meV. In such a sum each counts as positive where it favours this order. In the model, parallel spins lie 0.10 meV per spin above this order, with the structure held.", "In the model this order is stable against every small turn, so no spiral, canting or other order lies lower.", "The remaining notes are on the crystal's structure and ground state.", "The magnetic order is undecided, since the lowest states are too close to rank with confidence.", "The gap depends on the order: in r²SCAN+U and on the same k-points, another state, with a net moment of 5.0 μB per formula unit, has a gap that is 0.16 eV narrower."]}, "run_times": {"this_property": ["r²SCAN+U single point, 2 runs (30 atoms, 3×3×3 k-mesh, spin-polarised): 22 s each on 4 vCPUs (AMD EPYC).", "r²SCAN+U single point, 9 runs (60 atoms, spin-polarised): from 22 s to 41 s (both of those: 15 k-points) on 16 vCPUs (AMD EPYC), summing to 4.4 min.", "UppASD, classical Heisenberg Monte Carlo temperature scan with the model's ground state and spin waves (2 spins and 24 couplings per cell, supercells of some thousands of spins): 20 s on 16 vCPUs (AMD EPYC).", "Together these used 78 vCPU-minutes."]}}